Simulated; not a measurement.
{"formula": "La5Sc4", "space_group": "I4/mmm", "property": "electric field gradients and quadrupole couplings", "method": {"name": "r²SCAN", "program": "dft", "known_error": "In our tests on 74 crystals, none a known magnet or with a U, 83 quadrupole couplings lay typically 10% from the measured ones, but small ones can be far off, and in four salts with nearly degenerate d orbitals Fe's Mössbauer splittings were mostly 1.6 to 3 times too large."}, "notes": ["The gradients are for atoms at rest. Vzz is the tensor's principal value of largest size. A coupling is the size of eQVzz/h, for the isotope's tabulated quadrupole moment Q (Stone, IAEA, INDC(NDS)-0833, 2021). A site's number counts its element's sites in the structure's order.", "The gradients are those of the magnetic state, whose order, uneven filling of the orbitals or slight distortion can give a site a gradient or an asymmetry that the structure's symmetry forbids. Where it makes a site's atoms differ, the largest is given. An NQR line leaves out the hyperfine field of that order, which would split it.", "The remaining notes are on the crystal's structure and ground state.", "r²SCAN can give a metal moments that are too large, or that the real one lacks, and can choose the wrong order."], "caution": "Some of these results are doubtful; see the notes after them.", "values": {"sites": {"La1": {"Vzz_1e21_V_per_m2": 10.1, "asymmetry": 0.0, "isotope": "139La", "quadrupole_coupling_size_MHz": 50.4, "highest_NQR_line_MHz": 10.8}, "La2": {"Vzz_1e21_V_per_m2": 7.02, "asymmetry": 0.99, "isotope": "139La", "quadrupole_coupling_size_MHz": 34.9, "highest_NQR_line_MHz": 6.7}, "Sc": {"Vzz_1e21_V_per_m2": 0.13, "asymmetry": 0.26, "Vzz_axis": "at right angles to c (towards a neighbouring Sc)", "isotope": "45Sc", "quadrupole_coupling_size_MHz": 0.669, "highest_NQR_line_MHz": 0.142}}}, "structure": {"cell": {"a": 10.755, "c": 4.967}, "sites": [["La", "2a", 0, 0, 0], ["La", "8h", 0.332, 0.332, 0], ["Sc", "8i", 0.3507, 0, 0]], "relaxed_in": "r²SCAN", "starting_structure": "a calculated one from the Alexandria database"}, "ground_state": {"method": "r²SCAN", "program": "dft", "energy_above_hull_meV_per_atom": 84, "magnetic_order": "ferrimagnetic"}, "notes_on_the_results": {"notes": ["At La1 and La2, a coarser mesh of k-points may change the gradient by up to a quarter, or by 0.04 × 10²¹ V/m² where it is small.", "Where the asymmetry is near 1, Vzz's sign and axis say little."]}, "run_times": {"this_property": ["r²SCAN single point with electric field gradients, 2 runs (9 atoms, spin-polarised): 57 s (648 k-points) and 1.7 min (1,440 k-points) on 16 vCPUs (Intel Xeon)."]}}